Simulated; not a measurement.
{"formula": "SbF3", "space_group": "Ama2", "property": "relaxed structure and ground state", "method": {"name": "BLYP", "program": "dft", "in_general": "The crystal is relaxed with density functional theory in a plane-wave PAW code, using BLYP, a GGA functional, with spin. DFT starts from a learned potential's guess (PET-MAD or PET-OMat) where that lies near the starting structure, and from the starting structure too where the guess goes far. A few collinear magnetic orders are tried wherever a moment survives, and the relaxation keeps the starting symmetry unless such an order lowers it. All this is at 0 K, for perfectly ordered crystals, without zero-point energy, spin–orbit coupling, a Hubbard U or long-range dispersion forces."}, "values": {"volume_Å3_per_atom": 19.51, "density_g_per_cm3": 3.8, "formation_energy_eV_per_atom": -2.371, "band_gap_eV": 4.53, "least_direct_gap_eV": 4.74, "magnetic_order": "none"}, "structure": {"cell": {"a": 7.18, "b": 8.08, "c": 5.382}, "sites": [["Sb", "4b", 0.25, 0.2257, 0], ["F", "4b", 0.25, 0.4454, 0.1595], ["F", "8c", 0.059, 0.3048, 0.7557]], "relaxed_in": "BLYP", "starting_structure": "a measured one from the Crystallography Open Database", "before_relaxation": {"space_group": "Ama2", "cell": {"a": 7.26, "b": 7.46, "c": 4.95}, "sites": [["Sb", "4b", 0.25, 0.2138, 0], ["F", "4b", 0.25, 0.4474, 0.153], ["F", "8c", 0.0685, 0.294, 0.7398]]}}, "measured": ["Measured at an unlisted temperature: a = 7.260 Å, b = 7.460 Å and c = 4.950 Å (Journal of the Chemical Society A: Inorganic, Physical, Theoretical, page 2751, 1970; COD 1527327). The relaxed volume is 16.5% larger. In the measured cell, the relaxed fractional coordinates put every atom within 0.12 Å of its measured place."], "notes_on_the_results": {"notes": ["Relaxed SbF₃: space group Ama2, 8 atoms in the primitive cell, 19.51 Å³ per atom, 3.80 g/cm³", "Neighbours: Sb has 5 F (1 at 1.97, 2 at 2.00 and 2 at 2.62 Å) [SbF₃ trigonal pyramid; 1 more F at 2.91 Å]. F1 has 1 Sb at 1.97 Å. F2 has 2 Sb at 2.00 and 2.62 Å (153° apart).", "The strongest bonds, judged by their lengths, form separate SbF₃ groups, and the shortest contact between those is Sb–F at 2.62 Å.", "Formation energy: −2.371 eV per atom, from rhombohedral Sb (space group R-3m) and F₂ molecules.", "Magnetism: no moments survive from a start with parallel spins.", "Band gap (BLYP): 4.53 eV, indirect, from the zone-boundary point k = (0, 1, 0) to Γ. The least direct gap is 4.74 eV, at the zone-boundary point k = (0, 1, 0). Here k is in the reciprocal axes of the conventional cell."]}, "run_times": {"this_calculation": ["BLYP single point (8 atoms, 96 k-points, spin-polarised): 10 s on 4 vCPUs (AMD EPYC).", "BLYP relaxation, 3 runs (8 atoms): from 9 s (60 k-points, 2 steps) to 18 s (96 k-points, 11 steps) on 4 vCPUs (AMD EPYC), summing to 39 s.", "BLYP single point with band energies, 2 runs (8 atoms, 60 k-points): 7 s (bands at 8 k-points) and 14 s (bands at 91 k-points) on 4 vCPUs (AMD EPYC).", "Together these used 4.7 vCPU-minutes."]}}